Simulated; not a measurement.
{"formula": "BaV2O6", "space_group": "P2_1/c", "property": "Bader charges", "method": {"name": "r²SCAN, with Bader's analysis of the density", "program": "our DFT code", "known_error": "In our tests on over 100 crystals, our DFT code's and VASP's mean charges of an element differed by 0.01 e in the median, and by about 0.3 e at most, in perchlorates, where our DFT code's match a calculation with all the electrons."}, "notes": ["Sites are numbered by element in the order of the structure's list, and are given only where an element's atoms differ by 0.05 e or more.", "A Bader charge is not an oxidation state: in a salt it's usually smaller, and in an alloy it also counts how the atoms share the space.", "Our own script averages the atoms' charges, and gives any maximum of the density on a bond between two like atoms of a non-metal or metalloid to those atoms.", "The remaining notes are on the crystal's structure and ground state.", "In our tests on thirteen oxides of pentavalent V, the gap in r²SCAN was from 13% narrower than the measured one to 30% wider, and more often wider."], "values": {"mean_charges_e": {"Ba": 1.69, "V": 2.3, "O": -1.05}, "charges_of_unlike_sites_e": {"O1": -0.94, "O2": -1.07, "O3": -1.13}, "mean_basin_volumes_Å3": {"Ba": 23.8, "V": 6.8, "O": 13.8}}, "structure": {"cell": {"a": 4.563, "b": 5.302, "c": 9.934, "beta": 93.85}, "sites": [["Ba", "2a", 0, 0, 0], ["V", "4e", 0.4071, 0.029, 0.3559], ["O", "4e", 0.0488, 0.0395, 0.3491], ["O", "4e", 0.4886, 0.6551, 0.716], ["O", "4e", 0.4976, 0.7182, 0.9766]], "relaxed_in": "r²SCAN", "starting_structure": "a guess, made by putting other elements into another crystal's structure, and relaxing or resizing it with learned potentials"}, "ground_state": {"method": "r²SCAN", "program": "our DFT code", "energy_above_hull_meV_per_atom": 26, "magnetic_order": "none"}, "notes_on_the_results": {"notes": ["The remaining notes are on the crystal's structure and ground state.", "The crystal lies 26 meV per atom above another structure of this formula, one from the Materials Project in space group C222."]}, "run_times": {"this_property": ["Our DFT code, r²SCAN single point with Bader charges (18 atoms, 168 k-points): 12 s on 16 vCPUs (AMD EPYC)."]}}